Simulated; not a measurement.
{"formula": "ZnBe2Se3", "space_group": "Cc", "property": "large polarons", "method": {"name": "r²SCAN, by Fröhlich's model and Feynman's solution of it, from the band masses, the Born charges and the vibrations at Γ", "program": "dft", "known_error": "In our tests on six simple semiconductors and halides, the electrons' coupling lay within 20% of the value that follows from measurements in five (listed by Devreese, arXiv:cond-mat/0004497) and was half of it in CuCl (whose measured phonon we took from memory), and holes, edges of d or f bands and compounds of Pb, Bi or Po weren't tested."}, "notes": ["Spin–orbit coupling is left out. Where an edge is made of the levels of Se, other than s levels, it can change that carrier's mass severalfold, and the other values change with the mass.", "Masses are in electron masses, at the polar phonons' energy from each band edge, and α is the Fröhlich coupling. The model leaves out short-range forces, which can trap a carrier whatever its α.", "Here k is in the reciprocal vectors of the cell that is given.", "The remaining notes are on the crystal's structure and ground state.", "The gap in r²SCAN is typically 20 to 30% too narrow, by our tests."], "values": {"electron_frohlich_coupling": 0.553, "electron_polaron_binding_meV": 26, "electron_polaron_mass_m_e": 0.42, "hole_frohlich_coupling": 0.753, "hole_polaron_binding_meV": 36, "hole_polaron_mass_m_e": 0.71, "mean_longitudinal_polar_phonon_meV": 47}, "structure": {"cell": {"a": 6.517, "b": 11.322, "c": 6.505, "beta": 109.1}, "sites": [["Zn", "4a", 0, 0.0863, 0], ["Be", "4a", 0.0002, 0.4167, 0.9986], ["Be", "4a", 0.498, 0.2457, 0.998], ["Se", "4a", 0.3606, 0.4049, 0.1066], ["Se", "4a", 0.3651, 0.2379, 0.6299], ["Se", "4a", 0.3952, 0.0817, 0.1318]], "relaxed_in": "r²SCAN", "starting_structure": "a calculated one from the Alexandria database"}, "ground_state": {"method": "r²SCAN", "program": "dft", "energy_above_hull_meV_per_atom": 14, "magnetic_order": "none"}, "notes_on_the_results": {"notes": ["ε∞ is 5.86 and ε₀ is 8.29, and 1/ε∞ − 1/ε₀, as a mean over directions, is 0.0500. The longitudinal polar modes that screen most lie between 20 and 67 meV. One mean stands for them only roughly.", "Electrons, at the zone-boundary point k = (0, 1, 0): the conductivity mass is 0.38, and α uses ⟨√m⟩² = 0.40. Summed over the polar modes, α is 0.55, and with a mean phonon of 47 meV the length √(ħ/2mω) is 14.2 Å. The polaron is bound by 26.5 meV, and its mass is 0.42. By direction and band, the masses run from about 0.27 to 0.89 or more, so one mass stands for them only roughly. Another valley at the zone-boundary point k = (0.5, 0.5, −0.5), 0.09 eV further from the gap, is left out.", "Holes, at Γ: the conductivity mass is 0.61, and α uses ⟨√m⟩² = 0.74, over 2 bands. Summed over the polar modes, α is 0.75, and with a mean phonon of 47 meV the length √(ħ/2mω) is 10.4 Å. The polaron is bound by 36.1 meV, and its mass is 0.71. With the band's anisotropy, the coupling adds to the polaron's mass, to first order, as α = 0.92 would in a round band. By direction and band, the masses run from about 0.26 to 3.4 or more, so one mass stands for them only roughly.", "Each band within 0.12 eV of an edge is calculated out to 0.4 Å⁻¹ from it, and interpolated smoothly between the calculated directions. The conductivity mass is from the carriers' mean squared speed in those bands, by Boltzmann's weights. Their kT is set to two fifths of the phonons' energy, so that a parabolic band's current would be carried at that energy.", "For the coupling and the range of masses, a band is taken as a parabola in each direction, which understates α and the polaron's mass where it flattens further out. Where it doesn't reach the phonons' energy, the parabola is fitted where it comes nearest to that, and is rough. In the coupling, a split-off band counts by its Boltzmann factor at 300 K, or is left out if it's over 0.04 eV away and flat in some direction. A polaron's mass is the conductivity mass times the factor that Feynman's whole solution gives for the ellipsoid that best fits its band."]}, "run_times": {"this_property": ["r²SCAN DFPT Γ-point phonons, permittivity and Born charges with their ground state (12 atoms, 36 k-points, further k-points of its own for the field's response): 54 s on 16 vCPUs (AMD EPYC).", "r²SCAN single point with band energies, 2 runs (12 atoms, 36 k-points, bands at 105 k-points): 10 to 11 s each on 16 vCPUs (AMD EPYC).", "r²SCAN single point with band energies, 4 runs (12 atoms, 36 k-points): from 13 s (bands at 25 k-points) to 67 s (bands at 169 k-points) on 4 vCPUs, summing to 1.8 min.", "Together these used 27 vCPU-minutes."]}}